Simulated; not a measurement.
{"material": "Hg₀.₄₃₇₅Cd₀.₁₈₇₅Mg₀.₃₇₅Se₀.₉₃₇₅Te₀.₀₆₂₅/In₀.₁₂₅Ga₀.₈₇₅Sb on GaSb(110)", "family": "junctions between semiconductors of different families", "design": {"substrate": "GaSb", "face": "110", "first": "Hg0.4375Cd0.1875Mg0.375Se0.9375Te0.0625", "second": "In0.125Ga0.875Sb"}, "junction": "Hg₀.₄₃₇₅Cd₀.₁₈₇₅Mg₀.₃₇₅Se₀.₉₃₇₅Te₀.₀₆₂₅/In₀.₁₂₅Ga₀.₈₇₅Sb on GaSb(110)", "substrate": "GaSb", "face": "110", "method": "VASP. Each layer is strained to the substrate's lattice and relaxed in r²SCAN+rVV10. Its band edges are HSE06's, plus the shift that spin–orbit coupling gives the valence edge in r²SCAN. A superlattice of the two, relaxed in r²SCAN, lines them up. An alloy's conduction edge is the centre of its lowest unfolded valley. Its valence edge comes from the centre of its cell's three top levels, split again by the standard three-band formula, with its parents' calculated splitting under this strain and the cell's own strength of spin–orbit coupling.", "check_against_measurements": {"summary": "Against 14 measured junctions between families, the barrier for holes missed by 0.38 eV on average and by up to 0.75. Ten have germanium or its tin alloy as one side, six of them from one laboratory, and all ten steps came out too large in size. Only two join a III–V to a II–VI, and both came out about 0.2 eV too small. The other two, with silicon and copper chloride, came out 0.6 eV too small, and silicon-rich layers were left out of these rules after that was seen. Ten were measured on (001), where the offset depends on the interface's make-up, and all were calculated on (110). Barriers for electrons missed by 0.34 on average, their changes were no better than predicting none, and the gaps weren't scored.", "properties": {"barrier for holes": {"bar": "missed, with values 0.38 eV off on average against a bar of 0.34, though its error in a change is 0.17 where predicting no change has 0.49", "least_change_taken_as_resolved": "0.65 eV"}}, "failed": {"barrier for electrons": "an error in a change of 0.34 eV, against a bar of 0.17 and 0.33 for predicting no change"}}, "limits": "The atoms are at rest and the interfaces abrupt. Each layer is taken as coherent and uniform, whether or not it could be grown so. This method's gaps are mostly too small, by up to about 0.3 eV in cubic III–V compounds, 0.5 in cubic II–VI ones and 0.9 in ZnO, so it can close a narrow gap that is really open. Real interfaces between families mix and dope each other, which is left out. Against the centre of the top levels in cells of 256 atoms, in r²SCAN without spin–orbit coupling, an alloy's valence edge was mostly within 0.04 eV, but up to 0.12 too low in alloys of very unlike anions, whose highest, partly localised level lay up to 0.18 above it. The small cell also mixes the valleys, so the conduction edge can lie 0.3 eV above the cell's lowest level, and is then uncertain by about 0.1.", "definition": "A barrier is the step in energy that a carrier meets in passing from the first layer into the second, as the mean of the superlattice's two interfaces. For electrons it is the second layer's conduction edge less the first's, and for holes the first layer's valence edge less the second's.", "barriers_eV": {"HSE06": {"electrons": 0.669, "holes": -1.247}, "HSE06 with spin–orbit coupling": {"electrons": 0.669, "holes": -1.348}}, "alignment_as_calculated": "of type III (a broken gap), with electrons in the first layer and holes in the second, whose edges overlap by 0.20 eV (within the method's error of touching)", "first_layer": {"material": "Hg0.4375Cd0.1875Mg0.375Se0.9375Te0.0625", "cell": "one special quasirandom structure of 32 atoms", "unstrained_a_by_Vegards_law_A": 6.095, "mean_strain_in_plane_percent": 0.23, "strain_along_growth_axis_percent": -0.35, "mean_tensile_stress_in_plane_GPa": 0.2, "mean_bond_lengths_A": {"Cd–Se": 2.652, "Cd–Te": 2.776, "Hg–Se": 2.674, "Hg–Te": 2.776, "Mg–Se": 2.578, "Mg–Te": 2.761}, "band_gap_eV": {"HSE06": 1.258, "HSE06 with spin–orbit coupling": 1.149}, "HSE06_valleys_above_conduction_edge_eV": {"Γ": [0.0], "L": [1.55, 1.51, 1.63, 1.62], "X": [2.39, 2.39, 2.44], "Δ": [2.49, 2.48, 2.48]}, "splitting_of_top_two_valence_bands_from_its_parents_under_this_strain_eV": 0.013, "small_cells_own_highest_level_above_the_valence_edge_eV": 0.087, "structure_before_relaxing": {"cell_A": [[8.639, 0.0, 0.0], [0.0, 12.218, 0.0], [0.0, 0.0, 8.608]], "symbols": ["Hg", "Se", "Hg", "Se", "Cd", "Se", "Hg", "Te", "Mg", "Se", "Hg", "Se", "Mg", "Se", "Mg", "Se", "Hg", "Se", "Hg", "Se", "Cd", "Se", "Mg", "Se", "Hg", "Se", "Mg", "Se", "Cd", "Se", "Mg", "Se"], "positions_A": [[0.0, 0.0, 1.076], [0.0, 1.527, 3.228], [2.16, 3.054, 3.228], [2.16, 4.582, 1.076], [0.0, 0.0, 5.38], [0.0, 1.527, 7.532], [2.16, 3.054, 7.532], [2.16, 4.582, 5.38], [0.0, 6.109, 1.076], [0.0, 7.636, 3.228], [2.16, 9.164, 3.228], [2.16, 10.691, 1.076], [0.0, 6.109, 5.38], [0.0, 7.636, 7.532], [2.16, 9.164, 7.532], [2.16, 10.691, 5.38], [4.32, 0.0, 1.076], [4.32, 1.527, 3.228], [6.48, 3.054, 3.228], [6.48, 4.582, 1.076], [4.32, 0.0, 5.38], [4.32, 1.527, 7.532], [6.48, 3.054, 7.532], [6.48, 4.582, 5.38], [4.32, 6.109, 1.076], [4.32, 7.636, 3.228], [6.48, 9.164, 3.228], [6.48, 10.691, 1.076], [4.32, 6.109, 5.38], [4.32, 7.636, 7.532], [6.48, 9.164, 7.532], [6.48, 10.691, 5.38]]}, "structure_after_relaxing": {"cell_A": [[8.639, 0.0, 0.0], [0.0, 12.218, 0.0], [0.0, 0.0, 8.589]], "symbols": ["Hg", "Se", "Hg", "Se", "Cd", "Se", "Hg", "Te", "Mg", "Se", "Hg", "Se", "Mg", "Se", "Mg", "Se", "Hg", "Se", "Hg", "Se", "Cd", "Se", "Mg", "Se", "Hg", "Se", "Mg", "Se", "Cd", "Se", "Mg", "Se"], "positions_A": [[-0.024, -0.067, 1.049], [-0.013, 1.47, 3.216], [2.169, 3.0, 3.167], [2.117, 4.662, 1.075], [-0.02, -0.04, 5.39], [-0.082, 1.539, 7.515], [2.153, 3.006, 7.559], [2.113, 4.7, 5.359], [-0.003, 6.146, 1.077], [-0.1, 7.612, 3.206], [2.133, 9.125, 3.248], [2.151, 10.612, 1.018], [-0.169, 6.255, 5.386], [-0.02, 7.662, 7.546], [2.131, 9.113, 7.505], [2.153, 10.658, 5.446], [4.334, -0.068, 1.052], [4.352, 1.482, 3.22], [6.492, 3.093, 3.21], [6.559, 4.603, 1.003], [4.337, -0.047, 5.394], [4.393, 1.551, 7.517], [6.483, 3.069, 7.518], [6.525, 4.596, 5.441], [4.351, 6.12, 1.051], [4.406, 7.71, 3.21], [6.506, 9.191, 3.207], [6.479, 10.562, 1.054], [4.438, 6.216, 5.389], [4.336, 7.78, 7.521], [6.507, 9.153, 7.506], [6.485, 10.592, 5.367]]}}, "second_layer": {"material": "In0.125Ga0.875Sb", "cell": "one special quasirandom structure of 32 atoms", "unstrained_a_by_Vegards_law_A": 6.161, "mean_strain_in_plane_percent": -0.84, "strain_along_growth_axis_percent": 0.56, "mean_tensile_stress_in_plane_GPa": -1.0, "mean_bond_lengths_A": {"Ga–Sb": 2.643, "In–Sb": 2.768}, "band_gap_eV": {"HSE06": 0.68, "HSE06 with spin–orbit coupling": 0.47}, "HSE06_valleys_above_conduction_edge_eV": {"Γ": [0.0], "L": [0.33, 0.34, 0.19, 0.19], "Δ": [0.66, 0.66, 0.56], "X": [0.74, 0.74, 0.61]}, "splitting_of_top_two_valence_bands_from_its_parents_under_this_strain_eV": 0.067, "small_cells_own_highest_level_above_the_valence_edge_eV": -0.002, "structure_before_relaxing": {"cell_A": [[8.639, 0.0, 0.0], [0.0, 12.218, 0.0], [0.0, 0.0, 8.757]], "symbols": ["In", "Sb", "Ga", "Sb", "Ga", "Sb", "In", "Sb", "Ga", "Sb", "Ga", "Sb", "Ga", "Sb", "Ga", "Sb", "Ga", "Sb", "Ga", "Sb", "Ga", "Sb", "Ga", "Sb", "Ga", "Sb", "Ga", "Sb", "Ga", "Sb", "Ga", "Sb"], "positions_A": [[0.0, 0.0, 1.095], [0.0, 1.527, 3.284], [2.16, 3.054, 3.284], [2.16, 4.582, 1.095], [0.0, 0.0, 5.473], [0.0, 1.527, 7.663], [2.16, 3.054, 7.663], [2.16, 4.582, 5.473], [0.0, 6.109, 1.095], [0.0, 7.636, 3.284], [2.16, 9.164, 3.284], [2.16, 10.691, 1.095], [0.0, 6.109, 5.473], [0.0, 7.636, 7.663], [2.16, 9.164, 7.663], [2.16, 10.691, 5.473], [4.32, 0.0, 1.095], [4.32, 1.527, 3.284], [6.48, 3.054, 3.284], [6.48, 4.582, 1.095], [4.32, 0.0, 5.473], [4.32, 1.527, 7.663], [6.48, 3.054, 7.663], [6.48, 4.582, 5.473], [4.32, 6.109, 1.095], [4.32, 7.636, 3.284], [6.48, 9.164, 3.284], [6.48, 10.691, 1.095], [4.32, 6.109, 5.473], [4.32, 7.636, 7.663], [6.48, 9.164, 7.663], [6.48, 10.691, 5.473]]}, "structure_after_relaxing": {"cell_A": [[8.639, 0.0, 0.0], [0.0, 12.218, 0.0], [0.0, 0.0, 8.762]], "symbols": ["In", "Sb", "Ga", "Sb", "Ga", "Sb", "In", "Sb", "Ga", "Sb", "Ga", "Sb", "Ga", "Sb", "Ga", "Sb", "Ga", "Sb", "Ga", "Sb", "Ga", "Sb", "Ga", "Sb", "Ga", "Sb", "Ga", "Sb", "Ga", "Sb", "Ga", "Sb"], "positions_A": [[-0.012, -0.008, 1.114], [0.003, 1.605, 3.374], [2.182, 3.088, 3.305], [2.16, 4.653, 1.185], [-0.013, -0.019, 5.453], [-0.09, 1.522, 7.572], [2.179, 3.087, 7.656], [2.17, 4.678, 5.392], [-0.018, 6.139, 1.111], [-0.013, 7.655, 3.286], [2.177, 9.146, 3.301], [2.244, 10.606, 1.095], [-0.02, 6.142, 5.461], [0.001, 7.63, 7.667], [2.177, 9.145, 7.649], [2.161, 10.682, 5.475], [4.335, -0.024, 1.115], [4.322, 1.519, 3.287], [6.461, 3.085, 3.302], [6.479, 4.575, 1.095], [4.333, -0.019, 5.46], [4.403, 1.437, 7.67], [6.454, 3.082, 7.65], [6.463, 4.6, 5.476], [4.337, 6.135, 1.111], [4.335, 7.63, 3.299], [6.465, 9.148, 3.3], [6.398, 10.583, 1.104], [4.335, 6.141, 5.462], [4.32, 7.605, 7.654], [6.464, 9.142, 7.646], [6.479, 10.662, 5.46]]}}, "superlattice_before_relaxing": {"cell_A": [[8.639, 0.0, 0.0], [0.0, 12.218, 0.0], [0.0, 0.0, 34.702]], "symbols": ["Hg", "Se", "Hg", "Se", "Cd", "Se", "Hg", "Te", "Mg", "Se", "Hg", "Se", "Mg", "Se", "Mg", "Se", "Hg", "Se", "Hg", "Se", "Cd", "Se", "Mg", "Se", "Hg", "Se", "Mg", "Se", "Cd", "Se", "Mg", "Se", "Hg", "Se", "Hg", "Se", "Cd", "Se", "Hg", "Te", "Mg", "Se", "Hg", "Se", "Mg", "Se", "Mg", "Se", "Hg", "Se", "Hg", "Se", "Cd", "Se", "Mg", "Se", "Hg", "Se", "Mg", "Se", "Cd", "Se", "Mg", "Se", "In", "Sb", "Ga", "Sb", "Ga", "Sb", "In", "Sb", "Ga", "Sb", "Ga", "Sb", "Ga", "Sb", "Ga", "Sb", "Ga", "Sb", "Ga", "Sb", "Ga", "Sb", "Ga", "Sb", "Ga", "Sb", "Ga", "Sb", "Ga", "Sb", "Ga", "Sb", "In", "Sb", "Ga", "Sb", "Ga", "Sb", "In", "Sb", "Ga", "Sb", "Ga", "Sb", "Ga", "Sb", "Ga", "Sb", "Ga", "Sb", "Ga", "Sb", "Ga", "Sb", "Ga", "Sb", "Ga", "Sb", "Ga", "Sb", "Ga", "Sb", "Ga", "Sb"], "positions_A": [[8.615, 12.151, 1.049], [8.626, 1.47, 3.216], [2.169, 3.0, 3.167], [2.117, 4.662, 1.075], [8.62, 12.178, 5.39], [8.558, 1.539, 7.515], [2.153, 3.006, 7.559], [2.113, 4.7, 5.359], [8.636, 6.146, 1.077], [8.54, 7.612, 3.206], [2.133, 9.125, 3.248], [2.151, 10.612, 1.018], [8.471, 6.255, 5.386], [8.62, 7.662, 7.546], [2.131, 9.113, 7.505], [2.153, 10.658, 5.446], [4.334, 12.15, 1.052], [4.352, 1.482, 3.22], [6.492, 3.093, 3.21], [6.559, 4.603, 1.003], [4.337, 12.171, 5.394], [4.393, 1.551, 7.517], [6.483, 3.069, 7.518], [6.525, 4.596, 5.441], [4.351, 6.12, 1.051], [4.406, 7.71, 3.21], [6.506, 9.191, 3.207], [6.479, 10.562, 1.054], [4.438, 6.216, 5.389], [4.336, 7.78, 7.521], [6.507, 9.153, 7.506], [6.485, 10.592, 5.367], [8.615, 12.151, 9.638], [8.626, 1.47, 11.805], [2.169, 3.0, 11.756], [2.117, 4.662, 9.664], [8.62, 12.178, 13.979], [8.558, 1.539, 16.104], [2.153, 3.006, 16.149], [2.113, 4.7, 13.948], [8.636, 6.146, 9.667], [8.54, 7.612, 11.795], [2.133, 9.125, 11.837], [2.151, 10.612, 9.607], [8.471, 6.255, 13.975], [8.62, 7.662, 16.135], [2.131, 9.113, 16.094], [2.153, 10.658, 14.035], [4.334, 12.15, 9.641], [4.352, 1.482, 11.809], [6.492, 3.093, 11.799], [6.559, 4.603, 9.593], [4.337, 12.171, 13.984], [4.393, 1.551, 16.106], [6.483, 3.069, 16.107], [6.525, 4.596, 14.03], [4.351, 6.12, 9.64], [4.406, 7.71, 11.799], [6.506, 9.191, 11.796], [6.479, 10.562, 9.643], [4.438, 6.216, 13.978], [4.336, 7.78, 16.11], [6.507, 9.153, 16.095], [6.485, 10.592, 13.956], [8.628, 12.21, 18.292], [0.003, 1.605, 20.553], [2.182, 3.088, 20.483], [2.16, 4.653, 18.364], [8.627, 12.199, 22.631], [8.55, 1.522, 24.751], [2.179, 3.087, 24.834], [2.17, 4.678, 22.57], [8.622, 6.139, 18.289], [8.626, 7.655, 20.464], [2.177, 9.146, 20.48], [2.244, 10.606, 18.273], [8.619, 6.142, 22.64], [0.001, 7.63, 24.845], [2.177, 9.145, 24.827], [2.161, 10.682, 22.653], [4.335, 12.194, 18.293], [4.322, 1.519, 20.465], [6.461, 3.085, 20.48], [6.479, 4.575, 18.273], [4.333, 12.199, 22.638], [4.403, 1.437, 24.848], [6.454, 3.082, 24.828], [6.463, 4.6, 22.654], [4.337, 6.135, 18.289], [4.335, 7.63, 20.477], [6.465, 9.148, 20.479], [6.398, 10.583, 18.282], [4.335, 6.141, 22.64], [4.32, 7.605, 24.832], [6.464, 9.142, 24.825], [6.479, 10.662, 22.638], [8.628, 12.21, 27.054], [0.003, 1.605, 29.314], [2.182, 3.088, 29.245], [2.16, 4.653, 27.125], [8.627, 12.199, 31.393], [8.55, 1.522, 33.512], [2.179, 3.087, 33.596], [2.17, 4.678, 31.332], [8.622, 6.139, 27.051], [8.626, 7.655, 29.226], [2.177, 9.146, 29.241], [2.244, 10.606, 27.035], [8.619, 6.142, 31.401], [0.001, 7.63, 33.607], [2.177, 9.145, 33.589], [2.161, 10.682, 31.415], [4.335, 12.194, 27.055], [4.322, 1.519, 29.227], [6.461, 3.085, 29.242], [6.479, 4.575, 27.035], [4.333, 12.199, 31.4], [4.403, 1.437, 33.61], [6.454, 3.082, 33.59], [6.463, 4.6, 31.416], [4.337, 6.135, 27.051], [4.335, 7.63, 29.239], [6.465, 9.148, 29.24], [6.398, 10.583, 27.044], [4.335, 6.141, 31.402], [4.32, 7.605, 33.594], [6.464, 9.142, 33.586], [6.479, 10.662, 31.4]]}, "superlattice_after_relaxing": {"cell_A": [[8.639, 0.0, 0.0], [0.0, 12.218, 0.0], [0.0, 0.0, 34.702]], "symbols": ["Hg", "Se", "Hg", "Se", "Cd", "Se", "Hg", "Te", "Mg", "Se", "Hg", "Se", "Mg", "Se", "Mg", "Se", "Hg", "Se", "Hg", "Se", "Cd", "Se", "Mg", "Se", "Hg", "Se", "Mg", "Se", "Cd", "Se", "Mg", "Se", "Hg", "Se", "Hg", "Se", "Cd", "Se", "Hg", "Te", "Mg", "Se", "Hg", "Se", "Mg", "Se", "Mg", "Se", "Hg", "Se", "Hg", "Se", "Cd", "Se", "Mg", "Se", "Hg", "Se", "Mg", "Se", "Cd", "Se", "Mg", "Se", "In", "Sb", "Ga", "Sb", "Ga", "Sb", "In", "Sb", "Ga", "Sb", "Ga", "Sb", "Ga", "Sb", "Ga", "Sb", "Ga", "Sb", "Ga", "Sb", "Ga", "Sb", "Ga", "Sb", "Ga", "Sb", "Ga", "Sb", "Ga", "Sb", "Ga", "Sb", "In", "Sb", "Ga", "Sb", "Ga", "Sb", "In", "Sb", "Ga", "Sb", "Ga", "Sb", "Ga", "Sb", "Ga", "Sb", "Ga", "Sb", "Ga", "Sb", "Ga", "Sb", "Ga", "Sb", "Ga", "Sb", "Ga", "Sb", "Ga", "Sb", "Ga", "Sb"], "positions_A": [[8.598, 12.121, 0.895], [8.621, 1.24, 3.243], [2.183, 2.719, 3.195], [2.159, 4.574, 1.196], [8.621, 11.968, 5.424], [8.549, 1.348, 7.532], [2.145, 2.824, 7.529], [2.118, 4.511, 5.333], [8.619, 5.944, 1.2], [8.521, 7.444, 3.276], [2.158, 8.903, 3.214], [2.159, 10.506, 1.024], [8.478, 6.059, 5.438], [8.618, 7.472, 7.578], [2.135, 8.903, 7.496], [2.148, 10.438, 5.437], [4.357, 12.131, 0.851], [4.362, 1.228, 3.238], [6.485, 2.84, 3.225], [6.495, 4.461, 1.035], [4.33, 11.956, 5.434], [4.382, 1.351, 7.549], [6.468, 2.865, 7.525], [6.542, 4.389, 5.446], [4.353, 6.218, 0.855], [4.424, 7.508, 3.243], [6.486, 9.007, 3.205], [6.478, 10.427, 1.046], [4.46, 6.01, 5.415], [4.34, 7.579, 7.544], [6.504, 8.957, 7.51], [6.484, 10.388, 5.374], [8.614, 11.952, 9.644], [8.63, 1.253, 11.82], [2.172, 2.792, 11.741], [2.098, 4.462, 9.66], [8.63, 11.961, 13.998], [8.606, 1.463, 16.024], [2.186, 3.054, 16.386], [2.115, 4.469, 13.949], [8.624, 5.953, 9.677], [8.528, 7.404, 11.818], [2.128, 8.91, 11.785], [2.153, 10.411, 9.584], [8.502, 6.031, 13.987], [8.614, 7.514, 16.148], [2.162, 8.926, 16.079], [2.154, 10.424, 14.009], [4.335, 11.954, 9.68], [4.357, 1.272, 11.863], [6.504, 2.886, 11.756], [6.55, 4.415, 9.579], [4.321, 11.964, 14.048], [4.349, 1.371, 16.185], [6.459, 2.865, 16.037], [6.534, 4.405, 13.993], [4.324, 5.923, 9.665], [4.41, 7.508, 11.836], [6.502, 8.985, 11.781], [6.478, 10.358, 9.643], [4.424, 5.982, 13.991], [4.34, 7.53, 16.198], [6.472, 8.988, 16.066], [6.477, 10.391, 13.931], [8.638, 12.324, 18.3], [-0.009, 1.801, 20.516], [2.18, 3.266, 20.552], [2.162, 4.806, 18.425], [8.62, 12.39, 22.597], [8.546, 1.712, 24.724], [2.176, 3.273, 24.868], [2.166, 4.879, 22.613], [8.576, 6.232, 18.328], [8.626, 7.86, 20.433], [2.172, 9.375, 20.469], [2.25, 10.725, 18.221], [8.614, 6.342, 22.612], [-0.001, 7.827, 24.825], [2.172, 9.345, 24.837], [2.156, 10.875, 22.662], [4.326, 12.31, 18.328], [4.327, 1.717, 20.447], [6.458, 3.304, 20.501], [6.473, 4.655, 18.233], [4.333, 12.384, 22.61], [4.403, 1.631, 24.818], [6.455, 3.275, 24.844], [6.46, 4.798, 22.677], [4.379, 6.24, 18.343], [4.33, 7.842, 20.457], [6.466, 9.375, 20.464], [6.393, 10.728, 18.234], [4.334, 6.342, 22.615], [4.318, 7.809, 24.807], [6.466, 9.34, 24.84], [6.478, 10.846, 22.65], [8.629, 12.404, 27.028], [0.003, 1.814, 29.281], [2.189, 3.284, 29.27], [2.159, 4.853, 27.149], [8.633, 12.416, 31.35], [8.57, 1.636, 33.54], [2.153, 3.27, 33.634], [2.158, 4.876, 31.363], [8.62, 6.336, 27.027], [8.626, 7.858, 29.196], [2.182, 9.341, 29.261], [2.246, 10.801, 27.049], [8.627, 6.375, 31.375], [0.011, 7.69, 33.652], [2.092, 9.295, 33.584], [2.154, 10.888, 31.435], [4.338, 12.387, 27.016], [4.323, 1.713, 29.183], [6.456, 3.285, 29.262], [6.478, 4.771, 27.048], [4.333, 12.399, 31.345], [4.403, 1.669, 33.513], [6.503, 3.222, 33.602], [6.49, 4.797, 31.446], [4.336, 6.33, 27.01], [4.339, 7.817, 29.197], [6.463, 9.35, 29.269], [6.398, 10.778, 27.061], [4.343, 6.319, 31.347], [4.319, 7.883, 33.447], [6.556, 9.269, 33.572], [6.493, 10.873, 31.432]]}, "run_times": ["r²SCAN+rVV10 relaxation of a strained layer in VASP, 2 runs (32 atoms): 1,824 to 4,976 s each on 16 vCPUs (Intel Xeon).", "r²SCAN and HSE06 levels of a strained layer in VASP, 2 runs (32 atoms): 2,258 to 2,701 s each on 16 vCPUs (Intel Xeon).", "r²SCAN levels of a strained layer, without and with spin–orbit coupling, in VASP, 2 runs (32 atoms): 1,095 to 1,277 s each on 16 vCPUs (AMD EPYC).", "r²SCAN relaxation of the superlattice in VASP (128 atoms): 3,713 s on 60 vCPUs (AMD EPYC)."]}